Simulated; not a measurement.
{"formula": "Zr3Zn", "space_group": "Pmma", "property": "electric field gradients and quadrupole couplings", "method": {"name": "r²SCAN", "program": "dft", "known_error": "In our tests on 74 crystals, 83 quadrupole couplings of various elements lay typically 10% from the measured ones, and within 25% four times in five, though small ones can be far off."}, "notes": ["The gradients are for atoms at rest. Vzz is the tensor's principal value of largest size. A coupling is the size of eQVzz/h, for the isotope's tabulated quadrupole moment Q (Stone, IAEA, INDC(NDS)-0833, 2021). A site's number counts its element's sites in the structure's order."], "caution": "Some of these results are doubtful; see the notes after them.", "values": {"sites": {"Zr1": {"Vzz_1e21_V_per_m2": -4.04, "asymmetry": 0.1, "isotope": "91Zr", "quadrupole_coupling_size_MHz": 17.2, "highest_NQR_line_MHz": 5.15}, "Zr2": {"Vzz_1e21_V_per_m2": 5.64, "asymmetry": 0.62, "isotope": "91Zr", "quadrupole_coupling_size_MHz": 24.0, "highest_NQR_line_MHz": 6.77}, "Zr3": {"Vzz_1e21_V_per_m2": 8.92, "asymmetry": 0.7, "isotope": "91Zr", "quadrupole_coupling_size_MHz": 38.0, "highest_NQR_line_MHz": 10.5}, "Zn": {"Vzz_1e21_V_per_m2": -2.18, "asymmetry": 0.65, "Vzz_axis": "along b", "isotope": "67Zn", "quadrupole_coupling_size_MHz": 6.43, "highest_NQR_line_MHz": 1.8}}}, "structure": {"cell": {"a": 4.593, "b": 3.746, "c": 9.684}, "sites": [["Zr", "2e", 0.25, 0, 0.1132], ["Zr", "2e", 0.25, 0, 0.6607], ["Zr", "2f", 0.25, 0.5, 0.3903], ["Zn", "2f", 0.25, 0.5, 0.8815]], "relaxed_in": "r²SCAN", "starting_structure": "a calculated one from the Alexandria database"}, "ground_state": {"method": "r²SCAN", "program": "dft", "energy_above_hull_meV_per_atom": 59, "magnetic_order": "none"}, "notes_on_the_results": {"notes": ["At Zr1, Zr2 and Zr3, a coarser mesh of k-points may change the gradient by up to a quarter, or by 0.04 × 10²¹ V/m² where it is small.", "The remaining notes are on the crystal's structure and ground state.", "Started from a learned potential's guess instead, DFT relaxes the crystal into another form, with space group Pmma and 21.00 Å³ per atom, which is 11 meV per atom lower.", "Another structure of this formula, one built by analogy with a form of MgZr₃, in space group Pm-3m, lies 24 meV per atom below the crystal."]}, "run_times": {"this_property": ["r²SCAN single point with electric field gradients, 2 runs (8 atoms): 20 s (1,144 k-points) and 36 s (2,340 k-points) on 16 vCPUs (Intel Xeon)."]}}